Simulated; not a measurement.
{"formula": "Y3AlC", "space_group": "Pm-3m", "property": "Bader charges", "method": {"name": "r²SCAN, with Bader's analysis of the density", "program": "our DFT code", "known_error": "In our tests on over 100 crystals, our DFT code's and VASP's mean charges of an element differed by 0.01 e in the median, and by about 0.3 e at most, in perchlorates, where our DFT code's match a calculation with all the electrons."}, "notes": ["A Bader charge is not an oxidation state: in a salt it's usually smaller, and in an alloy it also counts how the atoms share the space.", "Our own script averages the atoms' charges, and gives any maximum of the density on a bond between two like atoms of a non-metal or metalloid to those atoms.", "Electrons between the atoms, as in an electride, count as an atom's unless the density has a maximum there."], "caution": "The crystal's structure or ground state is in some doubt; see the notes after the results.", "values": {"mean_charges_e": {"Y": 1.58, "Al": -2.35, "C": -2.39}, "mean_basin_volumes_Å3": {"Y": 17.4, "Al": 44.9, "C": 19.5}}, "structure": {"cell": {"a": 4.887}, "sites": [["Y", "3c", 0, 0.5, 0.5], ["Al", "1a", 0, 0, 0], ["C", "1b", 0.5, 0.5, 0.5]], "relaxed_in": "r²SCAN", "starting_structure": "a calculated one from the Materials Project"}, "ground_state": {"method": "r²SCAN", "program": "our DFT code", "energy_above_hull_meV_per_atom": 0, "magnetic_order": "none"}, "notes_on_the_results": {"notes": ["The remaining notes are on the crystal's structure and ground state.", "The ground state's bands, in r²SCAN, touch or overlap only slightly, and that functional can close a real gap."]}, "run_times": {"this_property": ["Our DFT code, r²SCAN single point with Bader charges (5 atoms, 686 k-points): 3 s on 4 vCPUs (AMD EPYC)."]}}